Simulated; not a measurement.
{"formula": "C8H6N2O2", "space_group": "P-1", "property": "Bader charges", "method": {"name": "r²SCAN+rVV10, with Bader's analysis of the density", "program": "our DFT code", "known_error": "In our tests on over 100 crystals, our DFT code's and VASP's mean charges of an element differed by 0.01 e in the median, and by about 0.3 e at most, in perchlorates, where our DFT code's match a calculation with all the electrons."}, "notes": ["Sites are numbered by element in the order of the structure's list, and are given only where an element's atoms differ by 0.05 e or more.", "A Bader charge is not an oxidation state: in a salt it's usually smaller, and in an alloy it also counts how the atoms share the space.", "Our own script averages the atoms' charges, and gives any maximum of the density on a bond between two like atoms of a non-metal or metalloid to those atoms.", "The remaining notes are on the crystal's structure and ground state.", "In a crystal of molecules, the gap in r²SCAN+rVV10 was typically 35 to 45% narrower than by G₀W₀ in our tests."], "values": {"mean_charges_e": {"C": 0.44, "H": 0.26, "O": -1.2, "N": -1.31}, "charges_of_unlike_sites_e": {"C1": 0.47, "C2": 0.0, "C3": 0.41, "C4": 0.02, "C5": -0.01, "C6": 0.1, "C7": 1.59, "C8": 0.9, "H1": 0.18, "H2": 0.15, "H3": 0.12, "H4": 0.1, "H5": 0.49, "H6": 0.51, "O1": -1.15, "O2": -1.26}, "mean_basin_volumes_Å3": {"C": 9.5, "H": 4.5, "O": 15.0, "N": 19.7}}, "structure": {"cell": {"a": 3.684, "b": 9.792, "c": 10.125, "alpha": 103.92, "beta": 96.42, "gamma": 98.84}, "sites": [["C", "2i", 0.1066, 0.3015, 0.1667], ["C", "2i", 0.2141, 0.1719, 0.127], ["C", "2i", 0.1981, 0.2757, 0.9521], ["C", "2i", 0.2232, 0.3303, 0.8365], ["C", "2i", 0.2708, 0.1546, 0.9891], ["C", "2i", 0.303, 0.2661, 0.7104], ["C", "2i", 0.3541, 0.3561, 0.6114], ["C", "2i", 0.3523, 0.1227, 0.6757], ["H", "2i", 0.0283, 0.3599, 0.2604], ["H", "2i", 0.182, 0.4398, 0.8497], ["H", "2i", 0.2496, 0.0999, 0.191], ["H", "2i", 0.3598, 0.066, 0.9235], ["H", "2i", 0.4923, 0.8042, 0.5343], ["H", "2i", 0.4607, 0.6337, 0.5655], ["O", "2i", 0.098, 0.3661, 0.0638], ["O", "2i", 0.3041, 0.4813, 0.6436], ["N", "2i", 0.3917, 0.0045, 0.6468], ["N", "2i", 0.4596, 0.2974, 0.4919]], "relaxed_in": "r²SCAN+rVV10", "starting_structure": "a measured one from the Crystallography Open Database"}, "ground_state": {"method": "r²SCAN+rVV10", "program": "our DFT code", "energy_above_hull_meV_per_atom": 299, "magnetic_order": "none"}, "notes_on_the_results": {"notes": ["The remaining notes are on the crystal's structure and ground state.", "Its volume ends 9% smaller than in the measured structure from which it began. The calculation leaves out thermal and zero-point expansion."]}, "run_times": {"this_property": ["Our DFT code, r²SCAN+rVV10 single point with Bader charges (36 atoms, 128 k-points): 28 s on 16 vCPUs (Intel Xeon)."]}}